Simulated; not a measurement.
{"formula": "Gd6IrO12", "space_group": "R-3", "property": "relaxed structure and formation energy", "method": {"name": "r²SCAN", "program": "dft", "known_error": "On oxides and halides in our tests, it missed measured formation enthalpies by 0.07 eV per atom and volumes by 1% on average. Its competing phases and elements may have used any of our builds. Put on one zero, their energies agreed within 0.13 meV per atom in nine of ten, but about one magnetic run in fifty ended in another state."}, "notes": ["A learned potential took the relaxation's first steps, and DFT finished it. No distortion of lower symmetry was looked for, except any that an order of spins or orbitals brings, so the crystal may be unstable against one.", "The values with spin–orbit coupling rest on a further run, with no atom moved and the spins started along c. All the others leave it out.", "The hull is built from a list of measured and predicted phases of these elements, in the same method. Most of those were relaxed by a learned potential and then loosely by DFT, which in a few left the potential's cell as it was.", "In our tests the cohesive energies of 22 transition metals missed by 0.4 eV per atom on average, and a compound carries its elements' errors in proportion.", "A label such as O1 counts that element's sites, in the structure's order.", "The formation energy is relative to ferromagnetic hcp Gd, fcc Ir and O₂ molecules.", "Our list of phases has no other structure of this formula, so none was compared.", "Its gap is called direct or indirect in the zone of the magnetic cell, which is twice as large as the crystal's primitive cell and folds its bands.", "With spin–orbit coupling a gap in r²SCAN is usually too narrow, so it needn't be nearer the real one than the gap without.", "The magnetic orders were compared without spin–orbit coupling, which is strong on Ir, and can change which is lowest.", "r²SCAN can choose the wrong magnetic order, or give one to a crystal that really has none."], "caution": "Some of these results are doubtful; see the notes after them.", "structure": {"cell": {"a": 9.893, "c": 9.455}, "sites": [["Gd", "18f", 0.0447, 0.2558, 0.6452], ["Ir", "3a", 0, 0, 0], ["O", "18f", 0.0345, 0.2247, 0.4019], ["O", "18f", 0.0418, 0.1839, 0.8904]], "relaxed_in": "r²SCAN", "before_relaxation": {"source": "a guess, made by putting other elements into another crystal's structure, and relaxing or resizing it with learned potentials", "space_group": "R-3", "cell": {"a": 9.897, "c": 9.463}, "sites": [["Gd", "18f", 0.0447, 0.2556, 0.6453], ["Ir", "3a", 0, 0, 0], ["O", "18f", 0.0346, 0.2246, 0.402], ["O", "18f", 0.0423, 0.1854, 0.8897]]}}, "values": {"formation_energy_eV_per_atom": -3.149, "energy_above_hull_meV_per_atom": 0, "cohesive_energy_eV_per_atom": 6.59, "band_gap_eV": 1.02, "gap_is_direct": false, "least_direct_gap_eV": 1.06, "density_g_per_cm3": 8.25, "volume_Å3_per_atom": 14.06, "magnetic_order": "antiferromagnetic", "kind_of_order_is_decided_in_this_method": true, "net_moment_μB_per_formula_unit": 0.0, "formation_energy_with_spin_orbit_eV_per_atom": -3.154, "band_gap_with_spin_orbit_eV": 0.85, "dimensions_of_bonding": 3, "is_polar": false, "nearest_neighbours_Å": {"Ir–O": 1.95, "Gd–O": 2.22}, "neighbours": {"Gd": "7 O at 2.22 to 2.66 Å", "Ir": "6 O at 1.95 Å [IrO₆ octahedron, angles 86 to 94°]", "O1": "4 Gd at 2.22 to 2.32 Å", "O2": "1 Ir at 1.95 Å and 3 Gd (1 at 2.42, 1 at 2.47 and 1 at 2.66 Å)"}, "shortest_distances_of_other_pairs_Å": {"Gd–Gd": 3.61, "Gd–Ir": 3.62}, "lowest_mixture_of_other_formulas": [{"formula": "Gd2O3", "space_group": "Ia-3", "share_of_atoms": 0.526, "formation_energy_eV_per_atom": -3.722, "structure_is_from": "the Materials Project"}, {"formula": "Gd2IrO6", "space_group": "P2_12_12_1", "share_of_atoms": 0.474, "formation_energy_eV_per_atom": -2.454, "structure_is_by_analogy": true}], "energy_above_that_mixture_meV_per_atom": -28}, "notes_on_the_results": {"notes": ["Through its 7 O, Gd shares edges with 8 Gd and 1 Ir, and corners with 2 Gd and 1 Ir. Through its 6 O, Ir shares edges with 6 Gd, and corners with 6 Gd.", "The relaxed crystal is itself among the listed phases, one built by analogy with a form of Tb₆IrO₁₂.", "Its band edges weren't searched for again with spin–orbit coupling, so its gap with that may be too wide.", "Without a U, the gap in r²SCAN of a compound with moments on an open d shell can be several times too narrow."]}, "run_times": {"relaxation_and_ground_state": ["The learned potential PET-OMat, first guess at the structure, which DFT may not use (19 atoms): 8 s on 4 vCPUs (AMD EPYC).", "r²SCAN single point (19 atoms, 54 k-points, spin-polarised): 40 s on 4 vCPUs (AMD EPYC).", "r²SCAN single point, 24 runs (spin-polarised): from 8 s (19 atoms, 81 k-points, light settings) to 35 s (38 atoms, 64 k-points, light settings) on 16 vCPUs (AMD EPYC), summing to 8.0 min.", "r²SCAN relaxation, 2 runs (spin-polarised): 15 s (19 atoms, 81 k-points, 6 steps) and 41 s (38 atoms, 80 k-points, 5 steps) on 16 vCPUs (AMD EPYC).", "r²SCAN single point with band energies, 4 runs (38 atoms, spin-polarised): from 20 s (3×3×3 k-mesh, bands at 11 k-points) to 62 s (80 k-points, bands at 47 k-points) on 16 vCPUs (AMD EPYC), summing to 2.9 min.", "r²SCAN+SOC single point with band energies (38 atoms, 3×3×3 k-mesh, bands at 11 k-points): 9.9 min on 16 vCPUs (AMD EPYC).", "Together these used 5.8 vCPU-hours."]}}